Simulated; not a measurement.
{"formula": "AlPO4", "space_group": "C222_1", "property": "second-order optical susceptibility", "method": {"name": "r²SCAN perturbation theory to third order, for the electrons at low frequency with the ions held", "program": "The DFT code for the response for the crystal's structure, with our own scripts for the figures over directions", "known_error": "In our tests on 17 crystals with gaps over 1.5 eV in r²SCAN, a main entry was typically 15% from the one measured with infrared light and at worst 3 times it, in NaNO₂, and small entries were far rougher."}, "notes": ["The response has local fields but no excitons, and keeps r²SCAN's own gap, which is about 6.3 eV on its k-mesh, though a mesh can miss the band edges.", "d is half of χ⁽²⁾, in Voigt's notation with x, y and z along a, b and c. Symmetry, and Kleinman's at low frequency, gives the entries that aren't listed, and all change sign in the inverted crystal.", "A powder's d is Kurtz and Perry's root mean square over orientations, which ignores phase matching. The largest d is a size, without its sign.", "Miller's ratio is the powder's d over the cube of the mean linear susceptibility.", "A direction in square brackets is a lattice vector's.", "The remaining notes are on the crystal's structure and ground state.", "The gap in r²SCAN is typically 20 to 30% too narrow, by our tests."], "caution": "The crystal's structure or ground state is in some doubt; see the notes after the results.", "values": {"powder_d_pm_per_V": 0.09, "largest_d_with_pump_and_harmonic_polarised_alike_pm_per_V": 0.12, "light_polarised_for_that_d": "along [111]", "d_pm_per_V": {"d14": 0.11}, "refractive_indices_for_light_polarised": {"along a": 1.47, "along b": 1.47, "along c": 1.467}, "miller_ratio_pm_per_V": 0.058}, "measured": ["Measured on AlPO4 (phase not stated): refractive index 1.5243 (single crystal, at 600 nm, in the basal plane, 298 K).", "Measured on AlPO4 (phase not stated): refractive index 1.5006 (single crystal, at 2600 nm, along c).", "Measured on AlPO4 (P3221): refractive index 1.5235 (at 589 nm, in the basal plane, mineralogical optical data).", "Measured on AlPO4 (phase not stated): refractive index 1.5174 (single crystal, at 1600 nm, along c, 298 K).", "Measured on AlPO4 (rhombohedral): refractive index 1.5338 (single crystal, at 589 nm, along c, 298 K)."], "structure": {"cell": {"a": 7.096, "b": 7.111, "c": 6.996}, "sites": [["Al", "4a", 0.1974, 0, 0], ["P", "4b", 0, 0.3043, 0.25], ["O", "8c", 0.0541, 0.1828, 0.0784], ["O", "8c", 0.1662, 0.4286, 0.3067]], "relaxed_in": "r²SCAN", "starting_structure": "a calculated one from the Materials Project"}, "ground_state": {"method": "r²SCAN", "program": "dft", "energy_above_hull_meV_per_atom": 8, "magnetic_order": "none"}, "notes_on_the_results": {"notes": ["The structure was relaxed with older ones.", "The remaining notes are on the crystal's structure and ground state.", "The crystal lies 8 meV per atom above another structure of this formula, a measured one (COD 9010367) in space group P3_121."]}, "run_times": {"this_property": ["r²SCAN DFPT Raman tensors and χ⁽²⁾ with their ground state (12 atoms, 3×3×3 k-mesh, further k-points of its own for the field's response): 19 s on 16 vCPUs (Intel Xeon)."]}}